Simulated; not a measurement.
{"formula": "NaGeNbO5", "space_group": "P2_1/c", "property": "lattice thermal conductivity", "of": {"temperature_K": 300}, "method": {"name": "the phonons' Boltzmann equation with three-phonon, four-phonon and isotope scattering, and wave-like tunnelling between branches, on forces from r²SCAN", "program": "The DFT code, phono3py 4.13 and FourPhonon 1.3, with our own scripts for the force constants", "known_error": "In our test of r²SCAN near 300 K on 44 crystals that are bonded in three dimensions, it lay typically 13% above single crystals' measured values and 50% above polycrystals', and one in ten was off by a factor of 2."}, "notes": ["The conductivity is a mean over directions, for the perfect lattice as it is at 0 K, whether or not that survives to this temperature.", "The force constants were fitted to the forces in 70 randomly displaced supercells, with Born charges found by perturbation theory with r²SCAN.", "The strongest bonds set the cubic forces' share, which says little of a loosely held atom.", "The carriers' medians are weighted by the heat that each mode carries, and that of the free path needn't be the product of the other two. These medians follow whichever modes still carry the heat, so more scattering can raise them.", "Branches are counted from the lowest at each wavevector.", "The phonons' mesh has 175 wavevectors, and a listed mode's share of the heat is that of all its equivalent wavevectors together. The modes nearest Γ also stand for the longer waves that the mesh misses, so their shares, and those of the lowest frequencies, depend on the mesh.", "Tunnelling between branches is in the conductivity, and is left out of the shares of the heat and of the medians.", "An element's sites are numbered in the order in which the structure lists them.", "Wavevectors q are in the reciprocal axes of the conventional cell.", "The remaining notes are on the crystal's structure and ground state.", "In a wide-gap oxide of Ti, V, Nb, Ta, Mo or W, the gap in r²SCAN is typically 0 to 15% below the measured edge of absorption, by our tests."], "structure": {"cell": {"a": 6.793, "b": 8.91, "c": 7.529, "beta": 115.27}, "sites": [["Na", "4e", 0.2406, 0.0813, 0.2056], ["Ge", "4e", 0.2458, 0.0634, 0.7478], ["Nb", "4e", 0.2596, 0.7389, 0.9797], ["O", "4e", 0.0459, 0.1805, 0.5816], ["O", "4e", 0.1517, 0.5494, 0.3862], ["O", "4e", 0.2533, 0.6784, 0.7475], ["O", "4e", 0.3619, 0.5467, 0.125], ["O", "4e", 0.4367, 0.189, 0.9094]], "relaxed_in": "r²SCAN", "starting_structure": "a measured one from the Crystallography Open Database"}, "values": {"conductivity_W_per_m_K": 2.2, "conductivity_by_axis_W_per_m_K": {"a": 1.9, "b": 2.1, "c": 2.3}, "principal_conductivities_W_per_m_K": [1.9, 2.1, 2.5], "isotopically_pure_conductivity_W_per_m_K": 2.2, "conductivity_in_100_nm_grains_W_per_m_K": 1.9, "conductivity_by_axis_within_one_100_nm_grain_W_per_m_K": {"a": 1.8, "b": 1.9, "c": 1.9}, "frequency_below_which_heat_is_carried_in_100_nm_grains_cm-1": {"50%": 63, "90%": 330}, "percent_of_heat_by_the_lowest_three_branches_in_100_nm_grains": 60, "lattice_thermal_diffusivity_mm2_per_s": 0.9, "isochoric_heat_capacity_MJ_per_m3_K": 2.42, "heat_carriers": {"median_free_path_nm": 12, "median_speed_km_per_s": 2.7, "median_lifetime_ps": 3.7, "percent_of_heat_capacity_that_carries_half_the_heat": 0.76}, "frequency_below_which_heat_is_carried_cm-1": {"50%": 57, "90%": 299}, "percent_of_heat_by_frequency_cm-1": {"0 to 50": 35, "50 to 100": 36, "100 to 150": 9, "150 to 200": 4, "200 to 250": 3, "250 to 300": 3, "300 to 350": 2, "350 to 400": 2, "400 to 450": 2, "over 450": 4}, "percent_of_heat_by_branch": {"1": 23, "2": 22, "3": 21, "4": 2, "5": 1, "6": 1, "7 to 96": 30}, "modes_that_carry_the_most_heat": [{"branch": 3, "at": "q = (0, 0, 1/5)", "equivalent_wavevectors": 2, "frequency_cm-1": 57, "speed_km_per_s": 5.3, "lifetime_ps": 10, "percent_of_heat": 4.2}, {"branch": 3, "at": "q = (1/7, 0, −1/5)", "equivalent_wavevectors": 2, "frequency_cm-1": 50, "speed_km_per_s": 5.3, "lifetime_ps": 7.8, "percent_of_heat": 3.2}, {"branch": 3, "at": "q = (0, 1/5, 0)", "equivalent_wavevectors": 2, "frequency_cm-1": 49, "speed_km_per_s": 6.1, "lifetime_ps": 5.7, "percent_of_heat": 2.5}, {"branch": 1, "at": "q = (0, 0, 1/5)", "equivalent_wavevectors": 2, "frequency_cm-1": 31, "speed_km_per_s": 3.1, "lifetime_ps": 17, "percent_of_heat": 2.4}, {"branch": 1, "at": "q = (0, 1/5, 0)", "equivalent_wavevectors": 2, "frequency_cm-1": 20, "speed_km_per_s": 2.7, "lifetime_ps": 27, "percent_of_heat": 2.4}, {"branch": 3, "at": "q = (0, 1/5, 1/5)", "equivalent_wavevectors": 4, "frequency_cm-1": 71, "speed_km_per_s": 4.7, "lifetime_ps": 4.1, "percent_of_heat": 2.0}, {"branch": 2, "at": "q = (0, 1/5, 1/5)", "equivalent_wavevectors": 4, "frequency_cm-1": 43, "speed_km_per_s": 3.3, "lifetime_ps": 8.0, "percent_of_heat": 2.0}, {"branch": 1, "at": "q = (0, 1/5, 1/5)", "equivalent_wavevectors": 4, "frequency_cm-1": 41, "speed_km_per_s": 3.4, "lifetime_ps": 7.7, "percent_of_heat": 2.0}], "heat_capacity_weighted_anharmonic_linewidth_percent_of_frequency": 3.4, "cubic_forces_at_classical_thermal_displacements_percent_of_harmonic": 15, "four_phonon_percent_of_heat_carrying_phonons_scattering": 11, "tunnelling_percent_of_conductivity": 27}, "ground_state": {"method": "r²SCAN", "program": "dft", "energy_above_hull_meV_per_atom": 0, "magnetic_order": "none"}, "notes_on_the_results": {"notes": ["The direction of the lowest principal value lies 14° from a.", "The conductivity would be 10% higher without four-phonon scattering, and unchanged in the relaxation-time approximation.", "Our own correction for the longest sound waves, which phono3py's mesh samples poorly, gives 13% of the conductivity.", "The grains' walls are taken to scatter every phonon. The conductivity in grains includes 0.59 W/(m K) of tunnelling, which was calculated again with the walls' scattering added to the modes' widths. The values by axis within one grain include tunnelling.", "Tunnelling isn't calculated again for the mean values without four-phonon scattering and with one isotope of each element, but is held at 0.59 W/(m K).", "By the fitted force constants, the lowest optical mode at Γ is 70 cm⁻¹, with 66% of its kinetic energy on O (24% on O5 and 18% on O1) and 24% on Ge; and the lowest mode of the waves that double the cell, at q = (0, 1/2, 0), is 50 cm⁻¹, moving the atoms mostly along c, with 37% of its kinetic energy on Nb, 28% on O, 21% on Ge and 15% on Na. A mode can be low because its atoms are heavy, so these shares needn't show which atom is held most loosely.", "A separate calculation of its harmonic spectrum, by frozen waves, found no imaginary mode at its own wavevectors."]}, "run_times": {"this_property": ["Drawing of randomly displaced supercells: 5 s on 4 vCPUs (AMD EPYC).", "r²SCAN single point, 66 runs: from 8 s (96 atoms, 4 k-points) to 60 s (160 atoms, 4 k-points) on 16 vCPUs, summing to 25 min.", "r²SCAN single point, 8 runs: from 22 s (96 atoms, 2 k-points) to 27 s (128 atoms, 1 k-point) on 4 vCPUs, summing to 3.3 min.", "r²SCAN DFPT permittivity and Born charges with their ground state (32 atoms, 24 k-points, further k-points of its own for the field's response): 41 s on 16 vCPUs (AMD EPYC).", "phono3py and FourPhonon, phonon Boltzmann transport with three-phonon scattering and randomly sampled four-phonon processes, after a fit of force constants to given forces (32 atoms, 175 three-phonon q-points): 12 min on 16 vCPUs (AMD EPYC).", "Together these used 10 vCPU-hours."]}}